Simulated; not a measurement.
{"formula": "LaTaO4", "space_group": "P2_1/c", "property": "barrier to an ion's migration", "of": {"ion": "O", "charge": -2, "mechanism": "vacancy", "path": "the easiest"}, "method": {"name": "r²SCAN in a supercell, on paths from nudged elastic bands in the learned potential PET-OMat", "program": "The DFT code, with UPET 0.3.1 and ASE 3.30 for the paths", "known_error": "For doubly charged ions in crystals without moments we have compared only four barriers with measurements, which plain r²SCAN missed by 0.1 to 0.3 eV, three of them too low."}, "notes": ["The barrier is the least energy, above the lowest form of one isolated vacancy, at which the hops that were found join into an endless path. The energy to make the vacancy, its binding to other defects, and zero-point motion are left out.", "The potential's own figures and the hops' lengths come from structures that the learned potential PET-OMat relaxed and DFT didn't. The potential was trained on PBE, and has no notion of charge.", "Within one search, any second potential only recalculates the energies, with no atom moved, and its figures aren't given here.", "An element's sites are numbered in the order in which the structure lists them.", "The search follows a limited number of forms and hops, and can miss a lower path.", "Fixed settings of the search for hops, unless a run says otherwise: BFGS relaxes the defect's forms to 0.015 eV/Å or for 150 steps, whichever comes first. Each hop is first relaxed halfway along, in up to 5 of the roomiest ways past the atoms in between. Only hops that may bear on a barrier, and a few more, get a band, by one of those ways. Another way gets one only if its middle lies below that band's top, so a lower way can be missed. A band starts with 5 to 9 images between its ends, and has springs of 1 eV/Å² and the improved tangent. FIRE moves it to 0.3 eV/Å or for 25 steps, and then, with its top image climbing and looser limits for the others, to 0.04 eV/Å or for 80 steps. A band that passes a resting place is split there. A top image that hasn't settled is then moved on its own, by BFGS. A hop is given up if its ends relax to other places, if over 0.12 eV/Å is left on its top image, or if an atom jumps over 2.2 Å between images. In a larger cell BFGS relaxes each form and saddle to 0.01 eV/Å or for 110 steps, with a saddle kept from moving along its band. Any band still running 120 minutes into the search is stopped, and so is any relaxation at 180 minutes.", "Fixed settings of DFT's correction of a hop: it takes up to 10 quasi-Newton steps, which start from the potential's force constants and move no atom over 0.2 Å. They end once the next is predicted to change the energy by under 0.02 eV, or 0.06 after the last that is allowed, and that change is added. A saddle whose first forces reach 0.15 eV/Å (rms) is also tested by a step off it, if any step is left.", "The values leave out spin–orbit coupling.", "The remaining notes are on the crystal's structure and ground state.", "In a wide-gap oxide of Ti, V, Nb, Ta, Mo or W, the gap in r²SCAN is typically 0 to 15% below the measured edge of absorption, by our tests."], "caution": "Some of these results are doubtful; see the notes after them.", "values": {"barrier_eV": 0.46, "path_crosses_the_crystal": "along b", "hops_calculated_in_DFT": [{"between": "O2 and the split form on O2/O4", "length_Å": 1.24, "saddle_above_the_lowest_form_eV": 0.24}, {"between": "O1 and the split form on O2/O4", "atoms_move_by_Å": [2.58, 1.93], "saddle_above_the_lowest_form_eV": 0.36}, {"between": "O1 and O2", "length_Å": 2.68, "saddle_above_the_lowest_form_eV": 0.46}], "energy_above_the_lowest_form_eV": {"O1": 0.0, "O2": 0.21, "the split form on O2/O4": 0.24, "O3": 0.34, "O4": 0.58}, "neighbours_of_the_moving_ion": {"at_the_limiting_saddle": "1 Ta at 1.84 Å and 1 La at 2.39 Å", "nearest_other_atom_there": "O at 2.65 Å", "nearest_Ta_there_had_they_not_moved": "1.66 Å", "nearest_Ta_when_it_is_on_its_lattice_site": "1 at 1.92 Å"}, "by_the_learned_potential_alone": {"barrier_without_size_correction_eV": 0.49, "energies_along_the_limiting_hop_without_size_correction_eV": [0.0, 0.09, 0.33, 0.49, 0.4, 0.21, 0.07], "limiting_hop_bows_by_Å": 0.2}}, "structure": {"cell": {"a": 7.67, "b": 5.576, "c": 7.822, "beta": 101.4}, "sites": [["La", "4e", 0.1552, 0.2275, 0.4027], ["Ta", "4e", 0.3329, 0.7344, 0.197], ["O", "4e", 0.1183, 0.5171, 0.1686], ["O", "4e", 0.1649, -0.01, 0.1368], ["O", "4e", 0.332, 0.6662, 0.9479], ["O", "4e", 0.4474, 0.083, 0.7894]], "relaxed_in": "r²SCAN", "starting_structure": "a measured one from the Crystallography Open Database"}, "ground_state": {"method": "r²SCAN", "program": "dft", "energy_above_hull_meV_per_atom": 0, "magnetic_order": "none"}, "notes_on_the_results": {"notes": ["The supercell has 48 atoms and repeats every 9.5 Å, with the crystal's lattice held. The vacancy is made by removing O²⁻, against a uniform background charge, so no polaron goes with it. PET-MAD was tried first, but didn't reach the saddle of a hop that might decide the barrier.", "As the potential relaxes it in this supercell, without DFT, the vacancy is lowest at O1. It is 0.06 eV higher at O2; 0.25 eV higher at O3; 0.26 eV higher at O4; and 0.29 eV higher when split, with one O between two empty sites, O2 and O4, that lie 2.94 Å apart (that O has 2 Ta at 1.98 to 2.05 Å and 2 La at 2.93 to 3.01 Å).", "The barrier isn't corrected for the strain between the defect and its periodic copies, which is often worth 0.1 eV. The potential's correction, from a cell of 288 atoms (16.4 Å), wasn't applied, since the potential misses r²SCAN's energy for a form or saddle here by over 0.2 eV. By a sum over point charges, the charge's interaction with its copies makes the barrier too high by about 0.6 eV divided by the static permittivity, which wasn't calculated.", "On the potential's vacancy and saddle, r²SCAN found forces of 0.35 eV/Å (rms). Relaxing them in r²SCAN moved atoms by up to 0.15 Å. That took 2 steps for the vacancy and 1 step for the saddle.", "Of 48 candidate hops, the potential has a finished band for 30. With no correction for the cell's size, it has the limiting hop's top at 0.49 eV. The lowest hops that this calculation left to the potential are one from the split form on O2/O4 to O4, of 1.93 Å, with its top at 0.49 eV; one from O1 to O4, of 2.58 Å, at 0.64 eV; one from O2 to O3, of 2.80 Å, at 0.71 eV. Those with no finished band include one from the split form on O2/O4 to O4, in which 2 atoms move, by 3.36 and 1.93 Å, whose roughly relaxed middle lies at 1.59 eV.", "Joining hops into one network in all three directions takes 0.99 eV, by a calculation that rests partly on structures which only the potential relaxed."]}, "run_times": {"this_property": ["The learned potential PET-MAD, relaxations and nudged elastic bands for a vacancy's hops, then single points of the smaller cell in PET-OMat (47 atoms, at least 23 paths, minima and saddles relaxed again with 287 atoms): 76 min on 16 vCPUs (AMD EPYC).", "The learned potential PET-OMat, relaxations and nudged elastic bands for a vacancy's hops, then single points of the smaller cell in PET-MAD (47 atoms, at least 30 paths, minima and saddles relaxed again with 287 atoms): 23 min on 16 vCPUs (AMD EPYC).", "The learned potential PET-OMat, finite-difference Hessian to precondition DFT's steps, 8 runs (47 atoms): 26 to 33 s each on 4 vCPUs (AMD EPYC), summing to 4.0 min.", "r²SCAN single point, 32 runs (47 atoms, 1 k-point, charged cell): 9 to 16 s each on 4 vCPUs (AMD EPYC), summing to 6.2 min.", "Together these used 27 vCPU-hours."]}}